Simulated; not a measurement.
{"subject": "Diffusion of one V adatom on bare InAs(110)", "series": ["Adatoms on bare InAs(110), in which the adatom changes", "V adatoms on bare faces of compounds and semiconductors, in which the substrate changes"], "substrate": "The cell has In₃₀As₃₀ and one adatom, in 12.90 × 12.16 Å at 90°, and is 24.6 Å high. The slab was cut from the bulk crystal, with 5 atomic layers and a bare, relaxed back. The lowest 2 are held. Its lattice constants are r²SCAN+rVV10's. The clean slab was relaxed in each semilocal method, also from one random shake, which found nothing lower by over 0.02 eV.", "method": {"r²SCAN+rVV10": "Plane-wave PAW in the DFT code, with a cutoff of 450 eV (the middle of a smooth one), 2 × 2 k-points shifted off Γ, Gaussian smearing of 0.01 eV extrapolated to zero, and a dipole correction. Spin is collinear, with a free moment. Each site and saddle is converged to 0.03 eV/Å on DFT's own forces, and each saddle's DFT curvature along its path is negative or nearly zero, unless a doubt says otherwise. Forces had an SCF tolerance of 1e-6 eV an atom, which is looser than the default. Each energy had the default, and the program's search for lower electronic states.", "rev-vdW-DF2": "Converged in the same way in the same cell, with a cutoff of 420 eV. Its points began at r²SCAN+rVV10's, and it had no search of its own for other sites or paths.", "PBEsol": "Converged in the same way in the same cell, with a cutoff of 420 eV. Its points began at r²SCAN+rVV10's, and it had no search of its own for other sites or paths.", "HSE06+D3(BJ)": "Single points on r²SCAN+rVV10's structures, at 420 eV, with the search for lower electronic states. D3 has its published weights, under which its coefficients can jump along a path, so the barriers are HSE06's without it. Only each route's highest saddle was repeated.", "search": "The learned potential PET-OMat-S v1.0.0, corrected to this case's 258 r²SCAN+rVV10 points, proposed the structures. From 16 unlike places it found 2 sites and traced 7 paths between sites. Exchange with the surface's atoms isn't covered. Every energy here is DFT's, but which sites a saddle joins, and the stability of each point in other directions, rest on that corrected potential. Further rounds let routes stop at minima beneath the surface that lie above the lowest site, but DFT converged no lower route, so the sites and routes are the earlier rounds'.", "left_out": "The energies have no zero-point or thermal part, and no spin–orbit coupling. The cell is neutral, and the surface has no defects but those named."}, "known_errors": ["Against 87 measured barriers on flat faces, mostly of metals, r²SCAN+rVV10's median error is 26% (0.08 eV), more often too high than too low, which misses our mark of 20%. Between cases that share an adatom or a substrate and differ by over 0.1 eV, it has the right order in 169 of 186 pairs, with a mean error of 47% of the mean difference. The measurements have errors too, and those of different laboratories sometimes differ severalfold. Only 9 of them aren't on metals (Ge(001), Si(001), TiO2(110), graphene), and there the median error is 31% (0.09 eV), or 26% in PBEsol.", "Against 26 measured adsorption energies of metal atoms, nearly all on metals, r²SCAN+rVV10's median error is 26% (0.53 eV; always guessing the measured median gives 15%), and it binds too strongly in 21. That misses our mark of 10%.", "A harder search from other starts, begun on another potential, was made for 19 random cases of this sort (4 slower ones, on the less symmetric faces above all, had not ended, and may do worse). It changed 1 of 18 barriers by over 0.03 eV (+0.12 eV), and 3 more had a value in only one of the searches. Rearranged structures are only met by chance, and it met one over 0.1 eV below the usual search's lowest in 4 of those cases. In one its lowest site was 0.1 eV (3%) lower.", "Thicker or wider slabs of this sort weren't tried with an adatom."], "meanings": "An adsorption energy is from the clean slab and the free atom, and is negative where the atom binds. A barrier for hopping is the highest saddle on the lowest route that was found from the adatom's lowest site to a copy of it, less that site's energy. A structure counts as rearranged, and not as a site, if an atom of the slab has left its place, or if the adatom lies over 2 Å below where it would touch the slab from above (by covalent radii).", "doubts": ["Some of these results are doubtful; see the notes after them."], "energies_eV": {"adsorption energy": {"r²SCAN+rVV10": -3.067, "rev-vdW-DF2": -3.185, "PBEsol": -3.474, "HSE06+D3(BJ)": -2.876}, "adsorption energy in the rearranged structure": {"r²SCAN+rVV10": -3.53}}, "not_found": ["The barrier for hopping in the easiest direction isn't given in r²SCAN+rVV10, rev-vdW-DF2, PBEsol and HSE06, as r²SCAN+rVV10's lowest route runs below the site from which it starts, by 0.26 eV on the corrected potential, so the atom may be trapped on the way. That route's top lies 0.45, 0.46, 0.53 and 0.37 eV above the site.", "r²SCAN+rVV10 has no barrier for hopping in any other direction, as it didn't converge on a saddle at the top of the path."], "agreement_between_methods": ["The adsorption energy spans 0.598 eV among these 4 methods, or 19% of their mean size.", "They agree on the sign of each energy that more than one of them gives."], "sites_and_saddles_in_r²SCAN+rVV10": {"lowest site": {"nearest_neighbours_A": "2 As at 2.64, 1 As at 2.65, 1 In at 2.76, 1 In at 3.11, 2 In at 3.26", "height_over_the_clean_slab's_outermost_atom_A": -0.07, "most_displaced_atom_of_the_slab": "In, by 0.92 Å, with its neighbours 2 As at 2.72, 1 V at 2.76, 1 As at 2.92 Å", "adatom's_Bader_charge_e": 0.94, "adatom's_Hirshfeld_moment_muB": 2.78, "cell's_moment_muB": 3.0, "highest_filled_and_lowest_empty_level_at_the_sampled_k_points_from_the_vacuum_eV": {"r²SCAN+rVV10": [-4.7, -3.82], "HSE06+D3(BJ)": [-4.73, -3.6]}, "atoms_around_the_adatom_A": "V 0.00 0.00 0.00; As 2.10 -1.60 -0.05; As -2.10 -1.61 -0.05; As -0.01 1.24 -2.34; In 0.01 2.75 0.16; In 0.00 -3.02 -0.77; In 2.13 -0.29 -2.44; In -2.14 -0.29 -2.44"}, "saddle of the hop in the easiest direction, whose barrier isn't given": {"energy_over_the_lowest_site_eV": 0.446, "nearest_neighbours_A": "1 As at 2.56, 1 As at 2.62, 1 In at 2.66, 1 In at 3.02", "height_over_the_clean_slab's_outermost_atom_A": -0.05, "most_displaced_atom_of_the_slab": "In, by 1.05 Å, with its neighbours 1 As at 2.61, 1 V at 2.66, 1 As at 2.81 Å", "adatom's_Bader_charge_e": 0.95, "adatom's_Hirshfeld_moment_muB": 2.9, "cell's_moment_muB": 3.0, "highest_filled_and_lowest_empty_level_at_the_sampled_k_points_from_the_vacuum_eV": {"r²SCAN+rVV10": [-4.69, -3.97], "HSE06+D3(BJ)": [-4.74, -3.56]}, "adatom's_rough_share_of_the_motion_along_the_path": 0.84, "atoms_around_the_adatom_A": "V 0.00 0.00 0.00; As 0.79 0.63 -2.35; As -1.33 -2.25 -0.10; In 1.30 2.31 0.22; In -1.33 -0.95 -2.54; As 2.87 -2.16 0.03; In 0.84 -3.59 -0.72; In 2.90 -0.93 -2.35; As -1.16 3.68 0.10"}, "rearranged structure": {"energy_over_the_lowest_site_eV": -0.463, "place": "beneath the surface", "nearest_neighbours_A": "1 As at 2.55, 2 As at 2.58, 1 In at 2.97, 1 In at 3.04, 2 In at 3.10", "height_over_the_clean_slab's_outermost_atom_A": -1.73, "most_displaced_atom_of_the_slab": "In, by 1.83 Å, with its neighbours 1 V at 2.97, 1 As at 3.06, 2 As at 3.14 Å", "adatom's_Bader_charge_e": 1.0, "adatom's_Hirshfeld_moment_muB": 2.6, "cell's_moment_muB": 3.0, "highest_filled_and_lowest_empty_level_at_the_sampled_k_points_from_the_vacuum_eV": {"r²SCAN+rVV10": [-4.92, -3.81]}, "atoms_around_the_adatom_A": "V 0.00 0.00 0.00; As 0.00 -2.47 -0.62; As 1.96 0.53 1.59; As -1.96 0.53 1.59; In 0.00 -1.79 2.36; In 0.00 -1.04 -2.86; In -2.23 2.08 -0.55; In 2.23 2.08 -0.56; As -2.14 0.57 -2.80; As 2.14 0.57 -2.80; As 0.00 3.54 -0.66"}}, "clean_surface": {"band_edges_on_a_Γ_centred_2x2_mesh_from_the_vacuum_eV": {"r²SCAN+rVV10": [-5.1, -4.14], "HSE06+D3(BJ)": [-5.23, -3.97]}, "the_same_at_the_k_points_of_the_adatom's_runs,_which_can_miss_the_edges": {"r²SCAN+rVV10": [-5.4, -3.71], "HSE06+D3(BJ)": [-5.54, -3.54]}}, "free_atom": {"moment_muB": {"r²SCAN+rVV10": 5.0, "rev-vdW-DF2": 5.0, "PBEsol": 5.0, "HSE06+D3(BJ)": 5.0}, "has_fractional_occupations_in": ["rev-vdW-DF2", "PBEsol"], "note": "Each is that method's lowest state, while the real atom has 3 unpaired electrons (by ASE's table)."}, "notes_on_the_results": {"doubts": ["The search met a structure in which the atom has gone beneath the surface, or displaced or reacted with its atoms, and which is 0.46 eV lower in r²SCAN+rVV10. So any barriers are those of a metastable adatom, and the barrier to that structure, which wasn't calculated, may be lower.", "In r²SCAN+rVV10 a path between sites that is lower than the hop leads down into a rearranged structure, on the corrected potential. It wasn't counted as a hop, so the atom may well sink or react before it hops, and no rates are given.", "At the lowest site the atom lies within the top layers, with six or more of their atoms around it, so it is no ordinary adatom."]}, "run_times": ["r²SCAN+rVV10 relaxation of a clean slab (60 atoms): 108 s on 16 vCPUs (AMD EPYC).", "search for sites and paths on the learned potential PET-OMat-S v1.0.0 (61 atoms): 146 s on 8 vCPUs (AMD EPYC).", "r²SCAN+rVV10 single points that steer the search in the DFT code, 34 runs (61 atoms): 13 to 52 s each on one H100.", "search for sites and paths on the learned potential PET-OMat-S v1.0.0, corrected to the DFT points so far, 19 runs (61 atoms): 308 to 2,727 s each on 8 vCPUs (AMD EPYC, Intel Xeon).", "r²SCAN+rVV10 points that settle a minimum, and its search for lower states, in the DFT code, 6 runs (61 atoms): 32 to 95 s each on one H100.", "r²SCAN+rVV10 points that settle a saddle, and its search for lower states, in the DFT code, 19 runs (61 atoms): 34 to 298 s each on one H100.", "search for sites and paths on the learned potential PET-OMat-S v1.0.0, corrected to the DFT points so far, 3 runs (61 atoms): 763 to 1,569 s each on 16 vCPUs (AMD EPYC).", "r²SCAN+rVV10 single point of a clean slab, with the search for lower states, in the DFT code (60 atoms): 151 s on 16 vCPUs (AMD EPYC).", "r²SCAN+rVV10 states of a free atom in the DFT code (1 atoms): 68 s on 8 vCPUs (AMD EPYC).", "r²SCAN+rVV10 single point of a clean slab, for its band edges, in the DFT code (60 atoms): 16 s on one H200.", "r²SCAN+rVV10 single points for the adatom's vibrations in the DFT code, 2 runs (61 atoms): 28 to 32 s each on one H100.", "rev-vdW-DF2 relaxation of a clean slab, 2 runs (60 atoms): 60 to 90 s each on 16 vCPUs (AMD EPYC).", "rev-vdW-DF2 single point of a clean slab, with the search for lower states, in the DFT code (60 atoms): 99 s on 16 vCPUs (AMD EPYC).", "rev-vdW-DF2 states of a free atom in the DFT code (1 atoms): 48 s on 8 vCPUs (AMD EPYC).", "rev-vdW-DF2 points that settle a minimum, and its search for lower states, in the DFT code (61 atoms): 45 s on one H100.", "rev-vdW-DF2 points that settle a saddle, and its search for lower states, in the DFT code (61 atoms): 43 s on one H100.", "PBEsol relaxation of a clean slab, 2 runs (60 atoms): 11 to 75 s each on 16 vCPUs (AMD EPYC).", "PBEsol single point of a clean slab, with the search for lower states, in the DFT code (60 atoms): 97 s on 16 vCPUs (AMD EPYC).", "PBEsol states of a free atom in the DFT code (1 atoms): 22 s on 8 vCPUs (AMD EPYC).", "PBEsol points that settle a minimum, and its search for lower states, in the DFT code (61 atoms): 43 s on one H100.", "PBEsol points that settle a saddle, and its search for lower states, in the DFT code (61 atoms): 34 s on one H100.", "HSE06+D3(BJ) single point of a clean slab, with the search for lower states, in the DFT code (60 atoms): 39 s on one H200.", "HSE06+D3(BJ) states of a free atom in the DFT code (1 atoms): 238 s on 8 vCPUs (Intel Xeon).", "HSE06+D3(BJ) single point of a clean slab, for its band edges, in the DFT code (60 atoms): 11 s on one H200.", "HSE06+D3(BJ) single points, with the search for lower states, in the DFT code (61 atoms): 109 s on one H100."]}